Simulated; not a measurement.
{"formula": "Zn2MoO4(TeO3)", "space_group": "P2_1", "property": "an insulator's optical gap, which is its quasiparticle gap less the exciton's binding", "method": {"name": "G₀W₀ with the Bethe–Salpeter equation, starting from the crystal as relaxed in r²SCAN", "program": "dft", "as_run": ["Optical gap by G₀W₀ and the Bethe–Salpeter equation, in the DFT code, from r²SCAN's states on its structure from r²SCAN. Spin–orbit coupling, phonons and the ions' screening are left out."], "by_quantity": ["optical gap: G₀W₀ and the Bethe–Salpeter equation, for the lowest exciton, which may be dark or indirect"], "in_general": "The lowest singlet exciton's binding energy is taken off G₀W₀'s gap from r²SCAN, which copper can make 1 eV too low. Spin–orbit coupling, phonons and the ions' screening are left out. The result missed 45 measured optical gaps above 3 eV by 0.4 eV on average, against HSE06's 0.8. It was 0.3 eV too high in d⁰ and f⁰ oxides under 5 eV, probably partly because our basis is incomplete, and averaged 0.3 too low above 5 eV. The DFT code calculates the quasiparticle levels and solves the equation. Our own scripts extrapolate both in k-points and basis, subtract the binding from the gap, and use the Wannier–Mott formula for an exciton that is too wide.", "caveats": ["No parameter was fitted to measurement, but r²SCAN is G₀W₀'s usual start here because it came nearest to measured gaps in tests, which may have included this crystal."]}, "notes": ["Optical gap by G₀W₀ and the Bethe–Salpeter equation, in the DFT code, from r²SCAN's states on its structure from r²SCAN. Spin–orbit coupling, phonons and the ions' screening are left out."], "caution": "Some of these results are doubtful; see the notes after them.", "structure": {"cell": {"a": 5.163, "b": 8.43, "c": 7.267, "beta": 99.53}, "sites": [["Zn", "2a", 0.0233, 0, 0.2616], ["Zn", "2a", 0.4476, 0.176, 0.9859], ["Mo", "2a", 0.4227, 0.67, 0.4832], ["Te", "2a", 0.0141, 0.8886, 0.8574], ["O", "2a", 0.1882, 0.346, 0.954], ["O", "2a", 0.2057, 0.6972, 0.8689], ["O", "2a", 0.2212, 0.5204, 0.5522], ["O", "2a", 0.2454, 0.8484, 0.4473], ["O", "2a", 0.2522, 0.9891, 0.0487], ["O", "2a", 0.2872, 0.1935, 0.3453], ["O", "2a", 0.4966, 0.1096, 0.7337]], "relaxed_in": "r²SCAN", "starting_structure": "a measured one from the Crystallography Open Database"}, "values": {"optical_gap_by_G₀W₀_and_the_Bethe–Salpeter_equation_in_eV": 4.54, "energy_of_the_lowest_direct_exciton_by_G₀W₀_and_the_Bethe–Salpeter_equation_in_eV": 4.54, "excess_of_the_least_direct_gap_over_the_band_gap_by_G₀W₀_before_the_exciton_in_eV": 0, "binding_energy_of_the_exciton_that_the_optical_gap_counts_in_eV": 1.24, "band_gap_by_G₀W₀_before_the_exciton_in_eV": 5.78, "is_found_to_have_a_dark_or_weak_lowest_exciton_with_no_bright_line_within_0.4_eV_(counted_as_no_if_its_brightness_isn't_calculated)": false}, "notes_on_the_results": {"notes": ["Band gap by G₀W₀: 5.78 eV, direct, at Γ. Other k-points, in another valley or along a flat band, lie so near an edge in energy that whether the gap is direct is too close to tell. Taken at face value, the valence band is 0.05 eV lower at the zone-boundary point k = (0, 0, 0.5) than at Γ. Here k is in the reciprocal axes of the conventional cell.", "On r²SCAN's bands, all moved by one shift, the equation binds the lowest singlet exciton by 1.30 eV below the least direct gap, with an electronic permittivity of 3.56 in the random-phase approximation, after numerical corrections to the 1.22 and 1.22 eV that meshes of 36 and 72 k-points give. On G₀W₀'s own levels, by a run on a coarse mesh, that becomes 1.24 eV.", "The lowest singlet is dark, with an oscillator strength of only about 0.007 per nm³. It sets the optical gap all the same, since it can still absorb a little, by itself or with a phonon. Where the first bright line lies isn't settled.", "Optical gap: 4.54 eV, with a numerical error of about 0.08 eV."], "on_the_method": {"uncertainty_of_the_calculation": {"optical gap": "0.08 eV"}}}, "run_times": {"this_calculation": ["G₀W₀@r²SCAN quasiparticle energies with their ground state, 3 runs (22 atoms): from 37 s (12 k-points, 804 bands, 100 eV screening cutoff) to 74 s (2 k-points, 3,082 bands, 260 eV screening cutoff) on 16 vCPUs (AMD EPYC), summing to 2.7 min.", "G₀W₀@r²SCAN quasiparticle energies with their ground state, 3 runs (22 atoms, 2 k-points): from 36 s (804 bands, 100 eV screening cutoff) to 2.6 min (1,613 bands, 165 eV screening cutoff) on 4 vCPUs (Intel Xeon), summing to 4.5 min.", "r²SCAN single point with band energies, 2 runs (22 atoms, 36 k-points): 43 s (bands at 1 k-point) and 50 s (bands at 10 k-points) on 4 vCPUs (Intel Xeon).", "r²SCAN single point with band energies, 2 runs (22 atoms, 120 k-points): 22 s (bands at 16 k-points) and 2.4 min (bands at 53 k-points) on 16 vCPUs.", "r²SCAN DFPT permittivity and Born charges with their ground state (22 atoms, 45 k-points, 96-point k-mesh for the field's response in a reduced basis): 2.4 min on 16 vCPUs (AMD EPYC).", "BSE@r²SCAN singlet and triplet excitons with their ground state and RPA screening, 5 runs (22 atoms): from 41 s (20 k-points, 19 valence and 8 conduction bands, 251 empty bands in the screening, 50 eV screening cutoff) to 6.2 min (20 k-points, 50 valence and 22 conduction bands, 817 empty bands in the screening, 110 eV screening cutoff) on 16 vCPUs, summing to 15 min.", "BSE@G₀W₀@r²SCAN singlet exciton with its quasiparticle energies and ground state (22 atoms, 36 k-points, 19 valence and 8 conduction bands, 708 empty bands in the screening, 100 eV screening cutoff): 52 min on 16 vCPUs (Intel Xeon).", "r²SCAN+SOC single point with band energies (22 atoms, 36 k-points, with a search for the band edges over many further k-points): 3.5 min on 16 vCPUs (Intel Xeon).", "Together these used 21 vCPU-hours."]}}